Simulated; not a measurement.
{"formula": "Ca2SnO4", "space_group": "Imma", "property": "orbital make-up of the electronic states", "method": {"name": "r²SCAN, with Löwdin's projections of the states", "program": "our DFT code", "known_error": "In our tests on 61 crystals, our DFT code and VASP agreed within 0.05 eV on a centre and 1 point on a share nine times in ten, but another choice of orbitals often changes a share by 10 to 60% of itself, and typically moves a centre by 0.1 eV, or by 0.3 for an early metal's d and 0.7 for a metal's p."}, "notes": ["Our DFT code projects the states on free atoms' orbitals, made orthogonal by Löwdin's method, and our own script averages over energy, so counts and shares are approximate.", "A shell's centre is the mean energy of the middle 80% of its filled states, over all its element's atoms, and its marks are the means around their 10% and 90% points. Its count includes its share of the bonds, so a formally empty shell has one too.", "What a shell has below the lowest energy that is counted, as in the 2s bands of N, O and F, is left out, so its count can be short.", "Energies are from the valence-band top, and states are counted down to −12 eV, or −17 for Sn 5s. A shell may have gaps between its marks, so its centre is a mean and needn't be a level. Weight in a distant band can pull a mark far out, and the centre too.", "The shares of the highest filled and the lowest empty state are means over any states that are degenerate with them. Those within 0.3 eV can differ, since a flatter band nearby can outweigh that state.", "The empty d shell of Ca is projected on for the shares, and not for the counts.", "The d shell of Ca is wide enough to take in part of the neighbours' states, so its weight in the filled states can be too high.", "These states are calculated without spin–orbit coupling, which would split Sn 5p.", "The remaining notes are on the crystal's structure and ground state.", "The gap in r²SCAN is typically 20 to 30% too narrow, by our tests."], "caution": "Some of these results are doubtful; see the notes after them.", "values": {"filled_shells": {"Sn 5s": {"electrons_per_atom": 0.7, "centre_eV": -5.74, "lower_mark_eV": -8.5, "upper_mark_eV": -5.3}, "Sn 5p": {"electrons_per_atom": 0.9, "centre_eV": -3.24, "lower_mark_eV": -3.9, "upper_mark_eV": -2.3}, "O 2p": {"electrons_per_atom": 5.2, "centre_eV": -1.57, "lower_mark_eV": -3.9, "upper_mark_eV": -0.5}}, "shares_within_0.3_eV_of_the_valence_band_top_percent": {"O 2p": 96, "Ca 3d": 2, "the rest": 2}, "shares_within_0.3_eV_of_the_conduction_band_bottom_percent": {"Sn 5s": 20, "Ca 3d": 12, "O 2p": 10, "the rest": 57}, "shares_of_the_highest_filled_state_percent": {"O 2p": 98, "the rest": 2}, "shares_of_the_lowest_empty_state_percent": {"Sn 5s": 20, "Ca 3d": 12, "O 2p": 7, "the rest": 61}}, "structure": {"cell": {"a": 6.474, "b": 6.645, "c": 9.523}, "sites": [["Ca", "4a", 0, 0, 0], ["Ca", "4e", 0, 0.25, 0.6114], ["Sn", "4c", 0.25, 0.25, 0.25], ["O", "8h", 0, 0.0373, 0.2486], ["O", "8i", 0.24, 0.25, 0.0364]], "relaxed_in": "r²SCAN", "starting_structure": "a guess, made by putting other elements into another crystal's structure, and relaxing or resizing it with learned potentials"}, "ground_state": {"method": "r²SCAN", "program": "our DFT code", "energy_above_hull_meV_per_atom": 77, "magnetic_order": "none"}, "notes_on_the_results": {"notes": ["The rest of the states lies in shells that aren't named, such as most elements' outer s, or in no orbital, as between the atoms. At the conduction-band bottom it is so large that the named shells are a poor description. Most metals' empty p shells aren't projected on, so their neighbours' counts and shares take in part of that weight.", "The remaining notes are on the crystal's structure and ground state.", "The crystal lies 77 meV per atom above another structure of this formula, a measured one (COD 1529022) in space group Pbam."]}, "run_times": {"this_property": ["Our DFT code, r²SCAN single point with density of states, 2 runs (14 atoms, 6×6×6 k-mesh, 12×12×12 k-mesh for the density of states): 21 to 41 s each on 16 vCPUs (AMD EPYC).", "Of these, the runs added for the analysis of the shells (methods run: r²SCAN) used 11 vCPU-minutes.", "Of these, the runs added for the analysis of the band edges (methods run: r²SCAN) used 5.6 vCPU-minutes.", "A calculation may also rest on runs that weren't added for it."]}}